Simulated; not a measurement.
{"formula": "La5Zn2N2", "space_group": "Ima2", "property": "electric field gradients and quadrupole couplings", "method": {"name": "r²SCAN+rVV10", "program": "dft", "known_error": "In our tests on 74 crystals, 83 quadrupole couplings of various elements lay typically 10% from the measured ones, and within 25% four times in five, though small ones can be far off."}, "notes": ["The gradients are for atoms at rest. Vzz is the tensor's principal value of largest size. A coupling is the size of eQVzz/h, for the isotope's tabulated quadrupole moment Q (Stone, IAEA, INDC(NDS)-0833, 2021). A site's number counts its element's sites in the structure's order.", "At La1, La2, La3 and Zn, a coarser mesh of k-points may change the gradient by up to a quarter, or by 0.04 × 10²¹ V/m² where it is small."], "values": {"sites": {"La1": {"Vzz_1e21_V_per_m2": -21.0, "asymmetry": 0.18, "isotope": "139La", "quadrupole_coupling_size_MHz": 105, "highest_NQR_line_MHz": 22.3}, "La2": {"Vzz_1e21_V_per_m2": -27.4, "asymmetry": 0.34, "isotope": "139La", "quadrupole_coupling_size_MHz": 136, "highest_NQR_line_MHz": 28.9}, "La3": {"Vzz_1e21_V_per_m2": -24.5, "asymmetry": 0.15, "isotope": "139La", "quadrupole_coupling_size_MHz": 122, "highest_NQR_line_MHz": 26.1}, "Zn": {"Vzz_1e21_V_per_m2": 4.43, "asymmetry": 0.56, "isotope": "67Zn", "quadrupole_coupling_size_MHz": 13.1, "highest_NQR_line_MHz": 3.72}, "N1": {"Vzz_1e21_V_per_m2": 1.51, "asymmetry": 0.1, "Vzz_axis": "towards a neighbouring La", "isotope": "14N", "quadrupole_coupling_size_MHz": 0.746, "highest_NQR_line_MHz": 0.578}, "N2": {"Vzz_1e21_V_per_m2": 1.17, "asymmetry": 0.2, "Vzz_axis": "at 80° to its shortest bond (to La)", "isotope": "14N", "quadrupole_coupling_size_MHz": 0.578, "highest_NQR_line_MHz": 0.462}}}, "structure": {"cell": {"a": 18.638, "b": 7.32, "c": 7.087}, "sites": [["La", "4b", 0.25, 0.1228, 0], ["La", "8c", 0.0118, 0.2453, 0.1502], ["La", "8c", 0.1399, 0.5478, 0.9191], ["Zn", "8c", 0.102, 0.5173, 0.3966], ["N", "4a", 0, 0, 0.4032], ["N", "4b", 0.25, 0.0865, 0.3463]], "relaxed_in": "r²SCAN+rVV10", "starting_structure": "a calculated one from the Alexandria database"}, "ground_state": {"method": "r²SCAN+rVV10", "program": "dft", "energy_above_hull_meV_per_atom": 89, "magnetic_order": "none"}, "notes_on_the_results": {"notes": ["By Löwdin's projections, N1's p orbital along the axis of Vzz holds 1.35 electrons, and the two across it 1.39 each on average; N2's p orbital along the axis of Vzz holds 1.35 electrons, and the two across it 1.37 each on average. These counts move charge from anions to cations, so they compare only between sites with like neighbours, and to about 0.03 electron. In our tests an imbalance of under 0.2 electron followed the gradient poorly."]}, "run_times": {"this_property": ["r²SCAN+rVV10 single point with electric field gradients, 2 runs (18 atoms): 41 s (200 k-points) and 42 s (392 k-points) on 16 vCPUs.", "r²SCAN+rVV10 single point (18 atoms, 200 k-points): 95 s on 16 vCPUs (Intel Xeon).", "Together these used 47 vCPU-minutes."]}}